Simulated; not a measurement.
{"formula": "CoP2O7", "space_group": "P-1", "property": "magnetic ground state among collinear orders", "method": {"name": "r²SCAN+U (U = 2.3 eV on Co)", "program": "dft", "known_error": "On oxides and halides with a U in our tests, it told rightly whether a magnet has a net moment or is an antiferromagnet in 158 of 184, missed measured ordered moments by 0.3 μB on average, and gave an order to 10 of 11 that really have none. Its competing phases and elements may have used any of our builds. Put on one zero, their energies agreed within 0.13 meV per atom in nine of ten, but about one magnetic run in fifty ended in another state."}, "notes": ["The moments are spins alone, and a site's is that within a sphere whose radius is about 0.4 of its atom's shortest bond.", "In our tests on oxides, the gap in r²SCAN with a U missed measured ones by 0.5 eV on average, and was about as often too wide as too narrow.", "The nearest spins form triangles, whose three spins can't all be opposed. So a non-collinear order, which this search leaves out, may be lower."], "caution": "Some of these results are doubtful; see the notes after them.", "values": {"magnetic_order": "antiferromagnetic", "kind_of_order_is_decided_in_this_method": true, "net_moment_μB_per_formula_unit": 0.0, "site_moments_μB": {"Co": [0.99, -0.99]}, "list_of_orders": [{"order": "the ground state's order (spins opposed in 2/3 of the Co–Co pairs at 4.72 Å, half at 6.57 Å and all at 6.68 Å)", "energy_meV_per_magnetic_atom": -6.5}, {"order": "spins opposed in 2/3 of the Co–Co pairs at 4.72 Å, half at 6.57 Å and none at 6.68 Å", "energy_meV_per_magnetic_atom": -6.4}, {"order": "spins opposed in 2/3 of the Co–Co pairs at 4.72 Å, all at 6.57 Å and none at 6.68 Å", "energy_meV_per_magnetic_atom": -6.2}, {"order": "spins opposed in 2/3 of the Co–Co pairs at 4.72 Å, none at 6.57 Å and all at 6.68 Å", "energy_meV_per_magnetic_atom": -5.9}, {"order": "parallel spins", "energy_meV_per_magnetic_atom": 0}]}, "structure": {"cell": {"a": 4.72, "b": 6.676, "c": 8.177, "alpha": 65.84, "beta": 89.98, "gamma": 89.97}, "sites": [["Co", "2i", 0.2498, 0.2432, 0.2471], ["P", "2i", 0.2513, 0.0849, 0.6617], ["P", "2i", 0.2523, 0.4278, 0.833], ["O", "2i", 0.0605, 0.9751, 0.3361], ["O", "2i", 0.0693, 0.6199, 0.7134], ["O", "2i", 0.3784, 0.1949, 0.4745], ["O", "2i", 0.2583, 0.2709, 0.7328], ["O", "2i", 0.1243, 0.2947, 1.017], ["O", "2i", 0.4384, 0.511, 0.159], ["O", "2i", 0.4333, 0.8986, 0.791]], "relaxed_in": "r²SCAN+U (U = 2.3 eV on Co)", "starting_structure": "a calculated one from the Alexandria database"}, "ground_state": {"method": "r²SCAN+U", "program": "dft", "energy_above_hull_meV_per_atom": 123}, "notes_on_the_results": {"notes": ["By their coarse meshes of k-points, the list's energies can be several meV off.", "The crystal's relaxation moved far from the starting structure.", "Spins are opposed in 2/3 of the Co–Co pairs at 4.72 Å and in half at 6.57 Å. The spins form (111) layers 1.8 to 1.9 Å apart, two up and two down.", "This is the lowest state found from 22 collinear starts. The list's distances and energies, per Co, are from rougher runs with fewer k-points, on the structure relaxed from parallel spins. With the full k-points, and relaxed only where that promised a gain, this state lies 6.5 meV per Co below parallel spins. Relaxing this order promised next to no gain, so its structure is the one to which the parallel start relaxed. The list leaves out further states.", "The electrons with a U may settle in several states, and this is the lowest that a search found in this cell.", "In r²SCAN+U, the closest state found with a higher spin on all of its Co lies 117 meV per such Co above the ground state. The balance between spin states depends strongly on the U, so the real crystal may be in another.", "Its competing phases had fewer starts in their searches, so one with Co may have a lower state too, which would raise the energy above the hull."]}}